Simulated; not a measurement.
{"formula": "NaClF6", "space_group": "C2/m", "property": "refractive index and optical absorption", "method": {"name": "r²SCAN by independent particles, moved to HSE06's gap, without excitons, local fields, phonons or spin–orbit coupling", "program": "dft", "known_error": "In our tests on 54 crystals with direct gaps over 1.2 eV, it missed the refractive index measured below the gap by 3% on average, while Abbe numbers were about a quarter too high, and absorption near the edge was often only half the measured."}, "notes": ["The onsets rest on HSE06's gap, which is too narrow in such halides, and leave out excitons, which lower a real edge and so take back part of that error. In our tests on five, that gap lay from 1.5 eV under the measured edge of absorption to 0.3 above it.", "Coordinates of k are in the reciprocal axes of the conventional cell.", "The remaining notes are on the crystal's structure and ground state.", "The gap of a halide in r²SCAN is typically 25 to 35% too narrow, by our tests."], "structure": {"cell": {"a": 9.602, "b": 5.822, "c": 5.343, "beta": 128.36}, "sites": [["Na", "2a", 0, 0, 0], ["Cl", "2d", 0, 0.5, 0.5], ["F", "4i", 0.2812, 0, 0.1223], ["F", "8j", 0.0688, 0.2832, 0.3602]], "relaxed_in": "r²SCAN", "starting_structure": "a calculated one, made by putting other elements into a structure from the Materials Project or the Crystallography Open Database and relaxing it with the learned potential PET-OMat"}, "values": {"refractive_index_at_long_wavelengths": 1.73, "electronic_permittivity": 2.99, "refractive_index_at_589_nm": 1.79, "refractive_index_at_589_nm_by_polarisation": {"along b": 1.78, "at 8° from c": 1.79, "nearly perpendicular to the bc plane": 1.8}, "birefringence_at_long_wavelengths": 0.018, "birefringence_at_589_nm": 0.021, "abbe_number": 16, "onset_of_direct_absorption_at_1_per_μm_eV": 4.68, "onset_above_band_gap_eV": 0.09, "onset_of_direct_absorption_at_10_per_μm_eV": 4.7, "direct_absorption_at_589_nm_per_μm": 0, "efficiency_of_an_ideal_solar_cell_0.5_μm_thick_by_direct_absorption_percent": 0.0}, "ground_state": {"method": "r²SCAN", "program": "dft", "energy_above_hull_meV_per_atom": 51, "magnetic_order": "none"}, "notes_on_the_results": {"notes": ["Every transition is moved up by 0.92 eV, which makes the least direct gap 4.68 eV, as in HSE06. The band gap in HSE06 is 4.60 eV, and without phonons nothing is absorbed between the two.", "The transition across r²SCAN's least direct gap, at the zone-boundary point k = (0, 0, 0.5), is weak: its Kane energy 2|p|²/m is 0.80 eV, as a mean over polarisations. The first transition at that point whose mean Kane energy is 1 eV or more lies 0.33 eV higher. But absorption is strong just above that gap, so the transition across the least direct gap doesn't describe the edge.", "Up to 12 eV, the mean ε₂, smoothed by 0.1 eV, has peaks of 15 at 4.9 eV, 2.8 at 6.4 eV, 0.64 at 7.2 eV and 15 at 8.5 eV."]}, "run_times": {"this_property": ["HSE06 single point with band energies (8 atoms, 48 k-points, bands at 6 k-points): 8 s on 16 vCPUs (AMD EPYC).", "r²SCAN single point with independent-particle optics (8 atoms, 144 k-points, 36-point k-mesh for the optics, 55 bands, k·p interpolation between the k-points): 11 s on 4 vCPUs (AMD EPYC).", "r²SCAN single point with independent-particle optics (8 atoms, 144 k-points, 1 k-point for the optics, 15 empty bands): 5 s on 4 vCPUs (AMD EPYC).", "Together these used 3.2 vCPU-minutes."]}}